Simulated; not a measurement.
{"formula": "TaRhPdPt", "space_group": "I-4m2", "property": "relaxed structure and formation energy", "method": {"name": "r²SCAN", "program": "dft", "known_error": "On alloys and other crystals with few anions or none in our tests, it missed measured formation enthalpies by 0.05 eV per atom and volumes by 1.5% on average. Its competing phases and elements may have used any of our builds. Put on one zero, their energies agreed within 0.13 meV per atom in nine of ten, but about one magnetic run in fifty ended in another state."}, "notes": ["A learned potential took the relaxation's first steps, and DFT finished it. No distortion of lower symmetry was looked for, except any that an order of spins or orbitals brings, so the crystal may be unstable against one.", "The values with spin–orbit coupling rest on a further run, with no atom moved. All the others leave it out.", "The hull is built from a list of measured and predicted phases of these elements, in the same method. Most of those were relaxed by a learned potential and then loosely by DFT, which in a few left the potential's cell as it was.", "In our tests the cohesive energies of 22 transition metals missed by 0.4 eV per atom on average, and a compound carries its elements' errors in proportion.", "The states at the Fermi level are averaged over about 0.1 eV.", "The formation energy is relative to bcc Ta, fcc Rh, fcc Pd (ferromagnetic in r²SCAN, unlike the real metal; the moments lower that metal by about 10 meV per Pd atom) and fcc Pt.", "Our list of phases has no other structure of this formula, so none was compared."], "structure": {"cell": {"a": 3.949, "c": 7.748}, "sites": [["Ta", "2a", 0, 0, 0], ["Rh", "2c", 0, 0.5, 0.25], ["Pd", "2b", 0, 0, 0.5], ["Pt", "2d", 0, 0.5, 0.75]], "relaxed_in": "r²SCAN", "before_relaxation": {"source": "a calculated one from the Alexandria database", "space_group": "I-4m2", "cell": {"a": 3.984, "c": 7.799}, "sites": [["Ta", "2a", 0, 0, 0], ["Rh", "2c", 0, 0.5, 0.25], ["Pd", "2b", 0, 0, 0.5], ["Pt", "2d", 0, 0.5, 0.75]]}}, "values": {"formation_energy_eV_per_atom": -0.629, "energy_above_hull_meV_per_atom": 39, "cohesive_energy_eV_per_atom": 6.42, "band_gap_eV": 0.0, "states_at_fermi_level_per_eV_per_atom": 0.55, "unenhanced_sommerfeld_coefficient_mJ_per_K2_per_mol_of_atoms": 1.3, "density_g_per_cm3": 16.09, "volume_Å3_per_atom": 15.1, "magnetic_order": "none", "formation_energy_with_spin_orbit_eV_per_atom": -0.628, "band_gap_with_spin_orbit_eV": 0.0, "states_at_fermi_level_with_spin_orbit_per_eV_per_atom": 0.55, "dimensions_of_bonding": 3, "is_polar": false, "nearest_neighbours_Å": {"Rh–Pd": 2.77, "Ta–Pt": 2.77, "Ta–Rh": 2.77}, "neighbours": {"Ta": "4 Rh at 2.77 Å, 4 Pt at 2.77 Å and 4 Pd at 2.79 Å [cuboctahedron]", "Rh": "4 Ta at 2.77 Å, 4 Pd at 2.77 Å and 4 Pt at 2.79 Å [cuboctahedron]", "Pd": "4 Rh at 2.77 Å, 4 Pt at 2.77 Å and 4 Ta at 2.79 Å [cuboctahedron]", "Pt": "4 Ta at 2.77 Å, 4 Pd at 2.77 Å and 4 Rh at 2.79 Å [cuboctahedron]"}, "shortest_distances_of_other_pairs_Å": {"Ta–Ta": 3.95, "Rh–Rh": 3.95, "Pd–Pd": 3.95, "Pt–Pt": 3.95}, "lowest_mixture_of_other_formulas": [{"formula": "TaPd2Pt", "space_group": "I-4m2", "share_of_atoms": 0.4, "formation_energy_eV_per_atom": -0.613, "structure_is_by_analogy": true}, {"formula": "Ta2Rh5Pt", "space_group": "Pbam", "share_of_atoms": 0.4, "formation_energy_eV_per_atom": -0.692, "structure_is_by_analogy": true}, {"formula": "TaPdPt2", "space_group": "P2_1/m", "share_of_atoms": 0.2, "formation_energy_eV_per_atom": -0.73, "structure_is_from": "our own calculations"}], "energy_above_that_mixture_meV_per_atom": 39}, "notes_on_the_results": {"notes": ["No lower state came from starting with parallel or opposed spins."]}, "run_times": {"relaxation_and_ground_state": ["The learned potential PET-MAD, first guess at the structure, which DFT may not use (4 atoms): 13 s on 4 vCPUs (AMD EPYC).", "r²SCAN single point, 8 runs: from 6 s (4 atoms, 600 k-points, light settings) to 33 s (8 atoms, 300 k-points, spin-polarised, light settings) on 4 vCPUs (AMD EPYC), summing to 1.9 min.", "r²SCAN relaxation (4 atoms, 600 k-points, 4 steps): 10 s on 4 vCPUs (AMD EPYC).", "r²SCAN relaxation (4 atoms, 3,456 k-points, 5 steps): 10 s on 16 vCPUs (AMD EPYC).", "r²SCAN single point with band energies (4 atoms, 800 k-points, bands at 301 k-points): 16 s on 4 vCPUs (AMD EPYC).", "r²SCAN single point with density of states (4 atoms, 15×15×15 k-mesh): 21 s on 4 vCPUs (AMD EPYC).", "r²SCAN+SOC single point with density of states (4 atoms, 15×15×15 k-mesh): 21 s on 16 vCPUs (AMD EPYC).", "Together these used 20 vCPU-minutes."]}}